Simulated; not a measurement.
{"material": "amorphous C₆₁H₂₄B₁₅ at 2.814 g/cm³", "nominal_atomic_percent": {"B": 15.0, "C": 61.0, "H": 24.0}, "how_its_cells_were_made": "Learned potentials (NEPs) cooled 6 melts of about 120 atoms (starting temperature 4000 K) at 8.8 to 560 K/ps, at the stated density. Of several coolings of each, the amorphous one of lowest energy was annealed by the learned potential PET-MAD. The amorphous ones were 6 from NEP89. VASP, in r²SCAN+rVV10 without spin, then relaxed each glass's atoms at 0 K. Springs hindered gas molecules from forming while it was hot. The density is an input. So fast a quench leaves far more dangling bonds than a real film has, and the composition may really crystallise or unmix.", "cell": "Number 3 of 6. One cell's values scatter about the glass's.", "atoms_in_the_cell": {"B": 18, "C": 72, "H": 28}, "structure": {"method": "A learned potential's quench, last relaxed in r²SCAN+rVV10 by our DFT code.", "cubic_cell_side_angstrom": 8.626, "positions_angstrom": {"B": [[7.76, 3.94, 4.25], [1.2, 2.95, 0.26], [4.93, 5.56, 0.73], [6.25, 7.6, 0.14], [2.31, 2.25, 6.33], [5.21, 5.84, 3.2], [7.99, 6.64, 6.65], [6.94, 8.18, 7.28], [5.38, 4.62, 6.3], [6.25, 1.33, 4.89], [4.77, 1.99, 0.77], [2.79, 0.84, 5.2], [0.76, 8.09, 2.69], [1.75, 6.59, 7.2], [0.67, 5.62, 3.27], [2.56, 6.39, 4.59], [7.86, 2.55, 1.15], [5.88, 1.2, 3.2]], "C": [[0.56, 2.01, 3.54], [5.64, 1.74, 8.13], [3.82, 3.86, 7.29], [2.66, 5.97, 1.38], [0.72, 7.38, 6.32], [7.93, 2.26, 2.65], [4.73, 4.42, 3.4], [5.88, 6.19, 8.29], [1.46, 4.53, 5.38], [3.34, 7.16, 2.02], [4.76, 6.69, 1.98], [5.4, 8.61, 4.45], [7.83, 8.19, 4.49], [1.32, 3.52, 6.48], [4.75, 1.58, 6.93], [1.44, 1.02, 5.86], [4.88, 2.06, 2.36], [4.11, 6.24, 6.48], [6.79, 3.46, 0.44], [1.36, 0.85, 3.04], [1.28, 6.25, 0.94], [8.62, 2.86, 6.18], [2.79, 3.08, 3.33], [0.29, 1.76, 5.08], [0.09, 1.98, 0.0], [6.23, 3.37, 6.36], [6.65, 2.77, 7.73], [7.88, 0.66, 6.76], [2.41, 1.12, 2.04], [7.72, 0.86, 5.25], [5.62, 6.06, 6.83], [7.21, 0.94, 2.48], [1.25, 7.75, 1.21], [5.5, 3.49, 2.55], [7.22, 6.06, 0.2], [3.76, 7.04, 5.24], [0.69, 4.34, 4.09], [3.85, 4.8, 6.05], [1.22, 6.9, 3.91], [2.26, 2.1, 0.94], [7.62, 6.23, 1.5], [0.25, 5.59, 1.81], [3.32, 0.27, 0.12], [7.88, 8.29, 2.97], [3.66, 8.15, 7.72], [3.48, 4.1, 3.86], [2.85, 4.88, 4.94], [5.8, 7.69, 1.64], [6.99, 7.17, 2.44], [8.19, 5.65, 7.81], [6.53, 6.43, 3.7], [6.5, 7.5, 4.77], [3.52, 2.34, 7.28], [5.52, 4.03, 1.08], [5.42, 2.24, 5.78], [2.99, 4.4, 8.34], [3.46, 5.71, 0.16], [7.5, 3.76, 5.7], [1.34, 3.24, 3.29], [0.41, 7.4, 4.92], [6.62, 6.94, 6.16], [1.0, 5.63, 8.15], [4.44, 0.16, 6.69], [7.97, 2.06, 7.34], [7.02, 3.54, 3.0], [4.09, 8.5, 5.29], [2.68, 8.39, 1.32], [3.27, 6.72, 7.62], [3.47, 1.89, 2.85], [0.7, 0.17, 6.81], [1.53, 4.19, 7.98], [3.3, 1.76, 0.04]], "H": [[2.75, 5.09, 2.01], [7.34, 4.33, 2.33], [3.04, 7.31, 3.06], [0.56, 8.23, 0.53], [4.66, 3.46, 0.64], [5.47, 8.33, 6.84], [5.42, 0.05, 1.84], [4.66, 2.67, 5.13], [7.29, 5.72, 4.03], [4.44, 6.59, 4.46], [3.15, 3.83, 0.62], [7.72, 4.78, 5.97], [1.18, 3.48, 2.24], [0.29, 1.0, 0.39], [7.02, 0.79, 1.42], [1.15, 0.21, 7.78], [1.02, 5.43, 5.82], [3.04, 2.17, 5.15], [7.9, 4.67, 7.51], [4.82, 3.99, 7.72], [6.24, 2.15, 3.99], [3.56, 1.24, 3.75], [5.04, 8.33, 3.45], [7.51, 4.26, 0.41], [1.99, 0.56, 3.92], [6.16, 0.8, 8.34], [0.24, 4.55, 1.46], [7.46, 8.03, 8.5]]}}, "density": {"method": "It's an input.", "g_per_cm3": 2.81}, "pressure": {"method": "The static pressure at that density, in r²SCAN+rVV10 by our DFT code.", "known_error": "It was within 1.5 GPa of VASP's in 19 films. It depends on the quench, and isn't a prediction of a deposited film's stress.", "caution": "Some of these results are doubtful; see the notes after them.", "gpa": 31.0, "notes_on_the_results": {"caution": ["At this density the quenched network is strongly compressed, so the values below aren't those of a film that is free of stress."]}}, "thermal_conductivity": {"method": "Calculated by the harmonic theory of Allen and Feldman, in r²SCAN+rVV10 without spin, by our plane-wave PAW DFT code. That relaxed the cell's atoms again at its volume, to 0.003 eV/Å, and found its force constants by perturbation theory, at 500 eV and the k-point (¼, ¼, ¼). They were interpolated to 4×4×4 wavevectors. The long-ranged forces of the Born charges are left out in this cell, where the filled and empty levels at that k-point, which may be a defect's, lie within 0.5 eV, and the levels there are smeared by 0.05 eV. A mode's diffusivity sums its couplings to the others by the heat flux, and we gave that sum's delta function a Gaussian's standard deviation of 2.9 meV, which is four spacings of the lower half of the modes. The modes have Bose–Einstein statistics, and the structure is frozen at every temperature. Anharmonicity, the long free paths of sound waves, any electrons' heat and a film's interfaces are left out.", "known_error": "It failed its check, and can read far too low. For 17 films of silicon nitride, silicon and carbon at room temperature, it gave a median 0.7 of the measured value, and 0.4 to 1.0 for eight in ten. It told them apart no better than one constant does. Hydrogenated silicon came out at a third of the measured value, and a bulk diamond-like carbon at under a tenth. Three carbon films read 0.8 to 1.5 at room temperature, and 0.4 to 0.9 at 100 K.", "cautions": ["Some of these results are doubtful; see the notes after them."], "at_300_k_w_per_m_k": 1.92, "along_x_y_and_z_at_300_k_w_per_m_k": [2.14, 1.86, 1.76], "by_temperature_w_per_m_k": {"100 K": 0.449, "150 K": 0.851, "200 K": 1.25, "250 K": 1.61, "300 K": 1.92, "400 K": 2.39, "500 K": 2.7, "600 K": 2.92}, "notes_on_the_results": {"cautions": ["In this cell, halving or doubling the Gaussian changes the value at 300 K by 16%.", "In this cell, halving or doubling the Gaussian changes the value at 100 K by 48%."]}}, "run_times": ["r²SCAN+rVV10 relaxation, perturbation theory and Allen–Feldman sums in our DFT code (118 atoms): 339 s on 16 vCPUs (AMD EPYC)."]}